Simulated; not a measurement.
{"property": "hyperfine couplings of a paramagnetic defect, as ESR and ENDOR would see them", "host": "hafnon, HfSiO₄", "formula": "HfSiO4", "defect": "F on a site of O next to Y on a site of Hf", "symbol": "F_O–Y_Hf", "charge": -1, "spin_S": "1/2", "method": "Every coupling is calculated by DFT, and not measured, in the plane-wave PAW program VASP 6.6.1 (a patched build), with the tensors as in Szász, Hornos, Marsman and Gali (Phys. Rev. B 88, 075202). Each is under its method's name: the screened hybrid HSE06; DD-PBE0, an unscreened hybrid with a share of 1/ε∞ = 0.269 of exact exchange (with ε∞ from r²SCAN in our DFT code); the meta-GGA r²SCAN; or the GGA PBEsol. With less exact exchange a trapped carrier tends to spread further. The cell has 180 sites, on r²SCAN's lattice from our DFT code, with the Γ point alone, a cutoff of 400 eV and the PAW files F, Hf_sv, O, Si_GW and Y_sv. The starting structure and the spin came from an earlier search over sites, shapes and spins, in r²SCAN and HSE06 in our DFT code. HSE06 relaxed it at that spin, aiming at forces under 0.05 eV/Å. Each method was then made self-consistent at that one structure and spin, from HSE06's orbitals. The contact term includes VASP's perturbative term for the core's polarisation at F and O, which VASP finds with a GGA's potential in every method. It leaves out the frozen core's polarisation at Hf, Si and Y. No quadrupole coupling is given for Hf, as the field gradient there depends too much on the PAW file or on spin–orbit coupling. The calculation is scalar-relativistic, with no spin–orbit coupling, and so has no g shift and no orbital term. It has no vibrations either. Nuclear spins, moments and abundances are from EasySpin's table, after Stone (IAEA INDC(NDS)-0658 and 0650).", "lab_check": "For nuclei other than transition-metal guests' own, the method passed its check against 73 measured couplings of 45 centres: HSE06's median error in a coupling's size was 7%, with 65 within 30%. DD-PBE0's was 7%, r²SCAN's 10% and PBEsol's 19%. HSE06's median error in 16 measured quadrupole couplings' sizes was 8%, and 58 of 71 centres had the point group of their source's model. Signs weren't checked, and many of the measured values were read from abstracts or from others' tables. Another 8 measured centres have no finished calculation.", "known_error": "In tests in HSE06 on a few centres, the largest coupling of the atom with the most spin changed by up to 7% in a cell twice as large (5 centres, in SiC, AlN, Si₃N₄ and HfO₂), by up to 3% with a higher cutoff and finer grids (9 centres), and by under 1% when relaxed further (10). In the first two of those tests, weaker couplings changed by up to 11% and 6%. All of those were at the Γ point. For five more centres in smaller cells of InGaZnO₄, In₂O₃ and ZnO, three of them at a mean-value point, the higher cutoff and finer grids changed none by over 4%. In narrower gaps the spin reaches further, and the errors are larger: for Se⁺ in Si, in PBEsol, 512 sites on a mesh changed the nearest Si's coupling by about 20%, and a weaker one by over a factor of two. Each PAW file was tested on a few small radicals or free ions, against all-electron X2C in PySCF in the same functional, with the coupling's operator by our own code. Each isotope below has VASP's error in a for the worst test with s-like spin, and for the worst with pure p or d spin, whose a comes from polarisation alone, where there was such a test. Those errors are percentages of the all-electron HSE06 value, and a positive one lies on the side away from zero. With p or d spin, much of r²SCAN's and PBEsol's difference from HSE06 in a is this error in the core's treatment, so b and the atoms' spins compare the functionals more fairly. The field gradients weren't tested in that way. Quadrupole couplings of B, Zn, Ga, Ge and In may be somewhat off. Searching 61 defects again, with three times the random moves, found a lower state at 7 of their 183 stable charges (4%).", "definitions": "Couplings are for H = S·A·I, with the state's whole spin S, and include the sign of the isotope's magnetic moment. The isotropic part a is the contact term. The axial part b is half of the dipolar principal value of largest size, so an axial tensor has a + 2b along its axis and a − b across it. At g = 2, 28.0 MHz splits a line by 1 mT. Vzz is the electric field gradient's principal value of largest size, and η is |Vxx − Vyy|/|Vzz|. In the methods other than HSE06, b and Vzz are from the principal values whose axes lie nearest to HSE06's. An atom's spin is the net spin, in electrons, of all the space that is nearer to it than to any other atom, so a vacancy's is shared among its neighbours. The parts by angular momentum are those within its PAW sphere, which misses much of a diffuse orbital and can take in some of a neighbour's. Places are in Å from the defect's middle. They and the axes are in the Cartesian frame of the primitive cell below. A small v is a vacancy.", "notes": ["In the search this charge was never the lowest, at any Fermi level in the gap, so it would be seen only out of equilibrium, as after light or irradiation."], "structure_in_HSE06": {"in_words": "One F lies on a 3-fold site of O, with 1 Si at 1.95 Å, 1 O at 2.29 Å, 1 Hf at 2.34 Å and 1 Y at 2.34 Å. One Y lies on an 8-fold site of Hf, with 7 O at 2.20 to 2.37 Å and 1 F at 2.34 Å. Those two atoms are 2.34 Å apart.", "atoms_as_element_x_y_z_spin": ["F 0.00 -1.14 -0.25 0.00", "Y 0.00 1.14 0.25 0.00", "Si 0.00 -2.69 -1.43 0.42", "O 0.00 3.32 -0.11 0.00", "O 2.18 1.13 0.66 0.00", "O -2.18 1.14 0.67 0.00", "O -0.01 -3.41 0.04 0.07", "Hf 0.00 -2.20 1.83 0.02", "O -1.26 1.12 -1.73 0.00", "O 1.26 1.12 -1.73 0.00", "O 0.00 -0.14 2.23 0.00", "O 0.00 2.38 2.27 0.00", "O -1.24 -2.12 -2.33 0.06", "O 1.24 -2.12 -2.34 0.06", "O 2.06 -2.11 1.36 0.00", "O -2.06 -2.11 1.37 0.00"]}, "spin_on_all_atoms_by_element": {"HSE06": {"F": 0.0, "Hf": 0.06, "O": 0.41, "Si": 0.53, "Y": 0.0}, "DD-PBE0": {"F": 0.0, "Hf": 0.05, "O": 0.41, "Si": 0.54, "Y": 0.0}, "r²SCAN": {"F": 0.0, "Hf": 0.07, "O": 0.41, "Si": 0.53, "Y": 0.0}, "PBEsol": {"F": 0.0, "Hf": 0.09, "O": 0.42, "Si": 0.49, "Y": 0.0}}, "isotopes": {"¹⁹F": {"I": "1/2", "γ/2π_MHz/T": 40.078, "natural_abundance_percent": 100.0, "tests_on_radicals": {"with s-like spin": {"all_electron_a_in_HSE06_MHz": 999, "VASP's_error_percent": {"HSE06": -1, "r²SCAN": 7, "PBEsol": 0}}, "with pure p spin": {"all_electron_a_in_HSE06_MHz": 153, "VASP's_error_percent": {"HSE06": 32, "r²SCAN": 205, "PBEsol": 59}}, "VASP's_error_in_b_in_HSE06_percent": 1}}, "⁸⁹Y": {"I": "1/2", "γ/2π_MHz/T": -2.095, "natural_abundance_percent": 100.0, "tests_on_radicals": {"with pure d spin": "none", "with s-like spin": {"all_electron_a_in_HSE06_MHz": -782, "VASP's_error_percent": {"HSE06": 3, "r²SCAN": 4, "PBEsol": 3}}, "VASP's_error_in_b_in_HSE06_percent": 8}}, "²⁹Si": {"I": "1/2", "γ/2π_MHz/T": -8.465, "natural_abundance_percent": 4.6832, "tests_on_radicals": {"with s-like spin": {"all_electron_a_in_HSE06_MHz": -416, "VASP's_error_percent": {"HSE06": 1, "r²SCAN": -5, "PBEsol": 2}}, "with pure p spin": {"all_electron_a_in_HSE06_MHz": -145, "VASP's_error_percent": {"HSE06": 3, "r²SCAN": -15, "PBEsol": 8}}, "VASP's_error_in_b_in_HSE06_percent": -1}}, "¹⁷O": {"I": "5/2", "γ/2π_MHz/T": -5.774, "Q_barn": -0.0256, "natural_abundance_percent": 0.038, "tests_on_radicals": {"with s-like spin": {"all_electron_a_in_HSE06_MHz": -275, "VASP's_error_percent": {"HSE06": 3, "r²SCAN": 15, "PBEsol": 6}}, "with pure p spin": {"all_electron_a_in_HSE06_MHz": -58.8, "VASP's_error_percent": {"HSE06": 5, "r²SCAN": 69, "PBEsol": 19}}, "VASP's_error_in_b_in_HSE06_percent": 2}}, "¹⁷⁷Hf": {"I": "7/2", "γ/2π_MHz/T": 1.728, "Q_barn": 3.37, "natural_abundance_percent": 18.6, "tests_on_radicals": {"with pure d spin": "none", "with s-like spin": {"all_electron_a_in_HSE06_MHz": 511, "VASP's_error_percent": {"HSE06": 10, "r²SCAN": 10, "PBEsol": 12}}, "VASP's_error_in_b_in_HSE06_percent": -7}}}, "about_the_shells": "No symmetry was imposed on the runs. The approximate point group has those of the crystal's operations that keep the nearby atoms within 0.07 Å (0.2 Å in a flexible network, if its bonds match), and the main spins and their couplings within 15%, in HSE06 or on a mesh if one was run. Spins and tensors are averaged over it, since the supercell and its k-point often have less symmetry than the defect. Where they split like nuclei by more than that, the group found is too low. A shell is the nuclei of one element that lie about as far from the defect's middle and whose principal values match within about 5% of the largest, by symmetry or by chance. Its values are their mean, and its place, neighbours and axis are those of one of them. Only the defect's own atoms, those with the most spin and the most strongly coupled are given, and none that lies nearly as close to the defect's image in the next cell. The values are for one frozen structure, whose spin can be gathered on fewer atoms than ESR finds. A real centre that hops or tunnels between like distortions shows their average, and one on another of the host's sites may differ.", "approximate_point_group": "Cs", "shells": [{"nucleus": "¹⁹F", "count": 1, "role": "the defect's own", "place_Å": "0.00 -1.14 -0.25", "from_the_nearest_atom_with_the_most_spin_Å": 1.95, "neighbours": "1 Si at 1.95 Å, 1 Hf at 2.34 Å and 1 Y at 2.34 Å", "spin_on_each_atom": {"HSE06": 0.0, "DD-PBE0": 0.0, "r²SCAN": -0.001, "PBEsol": 0.0}, "isotropic_a_MHz": {"HSE06": -4.14, "DD-PBE0": -4.22, "r²SCAN": -6.13, "PBEsol": -3.51}, "core's_part_of_a_in_HSE06_MHz": 0.4, "axial_b_MHz": {"HSE06": 1.55, "DD-PBE0": 1.53, "r²SCAN": 1.39, "PBEsol": 1.85}, "principal_values_in_HSE06_MHz": [-6.07, -5.31, -1.05], "axis_of_b_in_HSE06": "0.00 0.73 0.69"}, {"nucleus": "⁸⁹Y", "count": 1, "role": "the defect's own", "place_Å": "0.00 1.14 0.25", "from_the_nearest_atom_with_the_most_spin_Å": 4.19, "neighbours": "7 O at 2.20 to 2.37 Å and 1 F at 2.34 Å", "spin_on_each_atom": {"HSE06": 0.0, "DD-PBE0": 0.0, "r²SCAN": 0.0, "PBEsol": 0.0}, "isotropic_a_MHz": {"HSE06": -0.07, "DD-PBE0": -0.07, "r²SCAN": -0.04, "PBEsol": -0.12}, "axial_b_MHz": {"HSE06": -0.02, "DD-PBE0": -0.02, "r²SCAN": -0.02, "PBEsol": -0.02}, "principal_values_in_HSE06_MHz": [-0.11, -0.05, -0.04]}, {"nucleus": "²⁹Si", "count": 1, "role": "the one with the most spin in HSE06", "place_Å": "0.00 -2.69 -1.43", "neighbours": "3 O at 1.63 to 1.64 Å and 1 F at 1.95 Å", "spin_on_each_atom": {"HSE06": 0.416, "DD-PBE0": 0.418, "r²SCAN": 0.41, "PBEsol": 0.378}, "spin_in_its_sphere_in_HSE06": {"s": 0.067, "p": 0.104, "d": 0.037}, "isotropic_a_MHz": {"HSE06": -628, "DD-PBE0": -629, "r²SCAN": -631, "PBEsol": -603}, "axial_b_MHz": {"HSE06": -39.7, "DD-PBE0": -40.0, "r²SCAN": -39.3, "PBEsol": -34.9}, "principal_values_in_HSE06_MHz": [-707, -589, -587], "axis_of_b_in_HSE06": "0.00 0.92 0.40"}, {"nucleus": "¹⁷O", "count": 1, "place_Å": "-0.01 -3.41 0.04", "from_the_nearest_atom_with_the_most_spin_Å": 1.63, "neighbours": "1 Si at 1.63 Å and 2 Hf at 2.10 to 2.16 Å", "spin_on_each_atom": {"HSE06": 0.073, "DD-PBE0": 0.073, "r²SCAN": 0.071, "PBEsol": 0.071}, "spin_in_its_sphere_in_HSE06": {"s": 0.01, "p": 0.042}, "isotropic_a_MHz": {"HSE06": -96.5, "DD-PBE0": -96.8, "r²SCAN": -97.1, "PBEsol": -94.1}, "core's_part_of_a_in_HSE06_MHz": 6.06, "axial_b_MHz": {"HSE06": -10.1, "DD-PBE0": -10.2, "r²SCAN": -9.92, "PBEsol": -9.27}, "principal_values_in_HSE06_MHz": [-117, -87.0, -85.8], "axis_of_b_in_HSE06": "0.00 0.07 1.00", "quadrupole_coupling_eQVzz/h_MHz": {"HSE06": -2.53, "DD-PBE0": -2.52, "r²SCAN": -2.4, "PBEsol": -2.4}, "η_in_HSE06": 0.62}, {"nucleus": "¹⁷O", "count": 1, "place_Å": "-0.01 -4.20 -3.88", "from_the_nearest_atom_with_the_most_spin_Å": 2.88, "neighbours": "1 Si at 1.64 Å and 2 Hf at 2.12 to 2.18 Å", "spin_on_each_atom": {"HSE06": 0.068, "DD-PBE0": 0.068, "r²SCAN": 0.067, "PBEsol": 0.067}, "spin_in_its_sphere_in_HSE06": {"s": 0.007, "p": 0.033}, "isotropic_a_MHz": {"HSE06": -65.7, "DD-PBE0": -65.9, "r²SCAN": -68.5, "PBEsol": -64.7}, "core's_part_of_a_in_HSE06_MHz": 4.84, "axial_b_MHz": {"HSE06": -7.56, "DD-PBE0": -7.65, "r²SCAN": -7.73, "PBEsol": -7.11}, "principal_values_in_HSE06_MHz": [-80.8, -58.2, -58.1], "axis_of_b_in_HSE06": "0.00 0.14 0.99", "quadrupole_coupling_eQVzz/h_MHz": {"HSE06": -2.69, "DD-PBE0": -2.7, "r²SCAN": -2.53, "PBEsol": -2.43}, "η_in_HSE06": 0.76}, {"nucleus": "¹⁷O", "count": 2, "place_Å": "1.24 -2.12 -2.34", "from_the_nearest_atom_with_the_most_spin_Å": 1.64, "neighbours": "1 Si at 1.64 Å and 2 Hf at 2.08 to 2.28 Å", "spin_on_each_atom": {"HSE06": 0.061, "DD-PBE0": 0.061, "r²SCAN": 0.059, "PBEsol": 0.059}, "spin_in_its_sphere_in_HSE06": {"s": 0.006, "p": 0.037}, "isotropic_a_MHz": {"HSE06": -57.6, "DD-PBE0": -57.9, "r²SCAN": -58.8, "PBEsol": -55.1}, "core's_part_of_a_in_HSE06_MHz": 5.88, "axial_b_MHz": {"HSE06": -8.56, "DD-PBE0": -8.65, "r²SCAN": -8.42, "PBEsol": -7.7}, "principal_values_in_HSE06_MHz": [-74.7, -49.2, -48.8], "axis_of_b_in_HSE06": "0.43 0.87 -0.24", "quadrupole_coupling_eQVzz/h_MHz": {"HSE06": 3.12, "DD-PBE0": 3.13, "r²SCAN": 2.9, "PBEsol": 2.82}, "η_in_HSE06": 0.83}, {"nucleus": "²⁹Si", "count": 1, "place_Å": "0.00 -5.31 -2.66", "from_the_nearest_atom_with_the_most_spin_Å": 2.89, "neighbours": "4 O at 1.64 to 1.68 Å", "spin_on_each_atom": {"HSE06": 0.116, "DD-PBE0": 0.116, "r²SCAN": 0.113, "PBEsol": 0.111}, "spin_in_its_sphere_in_HSE06": {"s": 0.003, "p": 0.016, "d": 0.015}, "isotropic_a_MHz": {"HSE06": -25.7, "DD-PBE0": -24.4, "r²SCAN": -28.6, "PBEsol": -39.1}, "axial_b_MHz": {"HSE06": -8.11, "DD-PBE0": -8.1, "r²SCAN": -8.13, "PBEsol": -8.0}, "principal_values_in_HSE06_MHz": [-41.9, -17.6, -17.5], "axis_of_b_in_HSE06": "0.00 0.88 0.47"}, {"nucleus": "¹⁷⁷Hf", "count": 1, "place_Å": "0.00 -2.20 1.83", "from_the_nearest_atom_with_the_most_spin_Å": 3.3, "neighbours": "7 O at 2.10 to 2.23 Å and 1 F at 2.34 Å", "spin_on_each_atom": {"HSE06": 0.016, "DD-PBE0": 0.015, "r²SCAN": 0.018, "PBEsol": 0.019}, "spin_in_its_sphere_in_HSE06": {"p": 0.001, "d": 0.016}, "isotropic_a_MHz": {"HSE06": 14.2, "DD-PBE0": 14.3, "r²SCAN": 12.3, "PBEsol": 14.2}, "axial_b_MHz": {"HSE06": 1.2, "DD-PBE0": 1.2, "r²SCAN": 1.1, "PBEsol": 1.35}, "principal_values_in_HSE06_MHz": [16.6, 13.3, 12.7], "axis_of_b_in_HSE06": "0.00 0.65 0.76"}], "agreement_between_methods": {"about": "Each is against HSE06. The overlap is 1 − Σ|s − s′|/Σ(|s| + |s′|) over all atoms, and is 1 where their spins are the same. The counts and the mean are over the shells above that have a principal value of 5 MHz or more in HSE06, and the mean is of the changes' sizes, in the principal value whose axis lies nearest to that of HSE06's largest. DD-PBE0 has nearly HSE06's share of exact exchange in this host, so their agreement is little test.", "DD-PBE0": {"overlap_of_the_atoms'_spins": 1.0, "shells_with_the_same_sign_of_a": "7 of 7", "same_strongest_shell": true, "mean_change_in_the_largest_principal_value_percent": 1}, "r²SCAN": {"overlap_of_the_atoms'_spins": 0.98, "shells_with_the_same_sign_of_a": "7 of 7", "same_strongest_shell": true, "mean_change_in_the_largest_principal_value_percent": 8}, "PBEsol": {"overlap_of_the_atoms'_spins": 0.95, "shells_with_the_same_sign_of_a": "7 of 7", "same_strongest_shell": true, "mean_change_in_the_largest_principal_value_percent": 8}}, "host_crystal": {"space_group": "I4_1/amd", "primitive_cell_Å": ["3.2906 3.2906 2.9854", "-3.2906 -3.2906 2.9854", "3.2906 -3.2906 -2.9854"], "supercell_matrix": [[3, 1, 1], [-1, 0, 2], [-2, -3, -2]], "nearest_image_Å": 13.7}, "run_times": ["a rough start in PBEsol or PBEsol+U, an HSE06 relaxation, and the couplings in HSE06 and then in the three other methods, in VASP (180 atoms): 13,524 s on 16 vCPUs (AMD EPYC)."]}